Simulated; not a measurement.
{"formula": "Rb3EuSi2O7", "space_group": "P6_3/mmc", "property": "relaxed structure and formation energy", "method": {"name": "r²SCAN", "program": "dft", "known_error": "On oxides and halides in our tests, it missed measured formation enthalpies by 0.07 eV per atom and volumes by 1% on average. Its competing phases and elements may have used any of our builds. Put on one zero, their energies agreed within 0.13 meV per atom in nine of ten, but about one magnetic run in fifty ended in another state."}, "notes": ["A learned potential took the relaxation's first steps, and DFT finished it. No distortion of lower symmetry was looked for, except any that an order of spins or orbitals brings, so the crystal may be unstable against one.", "The hull is built from a list of measured and predicted phases of these elements, in the same method. Most of those were relaxed by a learned potential and then loosely by DFT, which in a few left the potential's cell as it was.", "A label such as Rb1 counts that element's sites, in the structure's order.", "Our list of phases has no other structure of this formula, so none was compared.", "r²SCAN puts Eu's filled 4f levels too high, which narrows the gap of a compound of divalent Eu or closes it, and its volume can be 5% too small. It also binds trivalent Eu too weakly, by about 0.6 eV for each Eu atom beyond its usual error, in our test against measurement.", "Beside the open 4f shell of trivalent Ce, Eu or Yb, the gap in r²SCAN usually opens at the 4f levels, and was 4 to 8 times too narrow in our tests on five oxides.", "r²SCAN can choose the wrong magnetic order, or give one to a crystal that really has none."], "caution": "Some of these results are doubtful; see the notes after them.", "structure": {"cell": {"a": 5.932, "c": 14.217}, "sites": [["Rb", "2b", 0, 0, 0.25], ["Rb", "4f", "1/3", "2/3", 0.5958], ["Eu", "2a", 0, 0, 0], ["Si", "4f", "1/3", "2/3", 0.1328], ["O", "2c", "1/3", "2/3", 0.25], ["O", "12k", 0.1831, 0.3662, 0.0967]], "relaxed_in": "r²SCAN", "before_relaxation": {"source": "a guess, made by putting other elements into another crystal's structure, and relaxing or resizing it with learned potentials", "space_group": "P6_3/mmc", "cell": {"a": 5.93, "c": 14.245}, "sites": [["Rb", "2b", 0, 0, 0.25], ["Rb", "4f", "1/3", "2/3", 0.5947], ["Eu", "2a", 0, 0, 0], ["Si", "4f", "1/3", "2/3", 0.1333], ["O", "2c", "1/3", "2/3", 0.25], ["O", "12k", 0.183, 0.366, 0.0969]]}}, "values": {"formation_energy_eV_per_atom": -2.76, "energy_above_hull_meV_per_atom": 0, "cohesive_energy_eV_per_atom": 5.35, "band_gap_eV": 0.58, "gap_is_direct": false, "least_direct_gap_eV": 0.68, "density_g_per_cm3": 4.42, "volume_Å3_per_atom": 16.67, "magnetic_order": "ferromagnetic", "kind_of_order_is_decided_in_this_method": false, "net_moment_μB_per_formula_unit": 6.0, "dimensions_of_bonding": 3, "is_polar": false, "nearest_neighbours_Å": {"Si–O": 1.63, "Eu–O": 2.33, "Rb–O": 2.88}, "neighbours": {"Rb1": "9 O (6 at 2.88 and 3 at 3.42 Å)", "Rb2": "9 O (6 at 2.97 and 3 at 3.14 Å)", "Eu": "6 O at 2.33 Å [EuO₆ octahedron]", "Si": "4 O (3 at 1.63 and 1 at 1.67 Å) [SiO₄ tetrahedron]", "O1": "2 Si at 1.67 Å (180° apart) and 3 Rb at 3.42 Å", "O2": "1 Si at 1.63 Å, 1 Eu at 2.33 Å and 4 Rb (1 at 2.88, 2 at 2.97 and 1 at 3.14 Å)"}, "shortest_distances_of_other_pairs_Å": {"Rb–Si": 3.25, "Si–Si": 3.33, "Rb–Eu": 3.55, "Eu–Si": 3.91}, "lowest_mixture_of_other_formulas": [{"formula": "Rb2SiO3", "space_group": "P2_1/c", "share_of_atoms": 0.692, "formation_energy_eV_per_atom": -2.498, "structure_is_from": "the Materials Project"}, {"formula": "Eu5Si3O13", "space_group": "P6_3/m", "share_of_atoms": 0.269, "formation_energy_eV_per_atom": -3.287, "structure_is_from": "the Materials Project"}, {"formula": "EuO2", "space_group": "C2/m", "share_of_atoms": 0.038, "formation_energy_eV_per_atom": -2.653, "structure_is_by_analogy": true}], "energy_above_that_mixture_meV_per_atom": -44}, "notes_on_the_results": {"notes": ["The lowest orders that were compared lie within 1 meV per magnetic atom of each other, so in this method the crystal would order only below about 10 K, if at all, unless other pairs of spins couple more strongly.", "Through its 6 O, Eu shares corners with 6 Si. Through its 4 O, Si shares corners with 3 Eu and 1 Si (Si–O–Si 180°). That count leaves out Rb.", "The formation energy is relative to bcc Rb, distorted bcc Eu (antiferromagnetic in r²SCAN), diamond Si and O₂ molecules.", "The relaxed crystal is itself among the listed phases, one built by analogy with a form of K₃LuSi₂O₇.", "Its Eu has a moment of about 6 μB, which marks it as trivalent, or nearly so. The real trivalent ion has no moment in its ground state, since its orbital moment, which is left out here, cancels its spin. r²SCAN also puts its one empty majority-spin 4f level at or just above the Fermi level, which closes any real gap or makes it far too narrow.", "The magnetic order is undecided, since the lowest states are too close to rank with confidence.", "The gap depends on the order: in r²SCAN and on the same k-points, another state, with opposed spins and no net moment, has a gap that is 0.07 eV wider.", "The band gap is indirect, from M to Γ. Both edges of the gap belong to the majority spin. The least direct gap within one spin lies at M."]}, "run_times": {"relaxation_and_ground_state": ["The learned potential PET-OMat, first guess at the structure, which DFT may not use (26 atoms): 10 s on 4 vCPUs (AMD EPYC).", "r²SCAN single point, 2 runs (26 atoms, spin-polarised): 45 s (50 k-points, light settings) and 53 s (32 k-points) on 4 vCPUs (Intel Xeon).", "r²SCAN single point, 9 runs (spin-polarised): from 7 s (26 atoms, 50 k-points, light settings) to 35 s (26 atoms, 192 k-points) on 16 vCPUs, summing to 2.4 min.", "r²SCAN relaxation (26 atoms, 50 k-points, spin-polarised, 6 steps): 16 s on 16 vCPUs (AMD EPYC).", "r²SCAN single point with band energies, 2 runs (26 atoms, 147 k-points, spin-polarised): 21 s (bands at 29 k-points) and 24 s (bands at 46 k-points) on 16 vCPUs (AMD EPYC).", "Together these used 61 vCPU-minutes."]}}